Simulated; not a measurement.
{"formula": "CsPa2O6", "space_group": "Fd-3m", "property": "electric field gradients and quadrupole couplings", "method": {"name": "r²SCAN", "program": "dft", "known_error": "In our tests on 74 crystals, none a known magnet or with a U, 83 quadrupole couplings lay typically 10% from the measured ones, but small ones can be far off, and in four salts with nearly degenerate d orbitals Fe's Mössbauer splittings were mostly 1.6 to 3 times too large."}, "notes": ["The gradients are for atoms at rest. Vzz is the tensor's principal value of largest size. A coupling is the size of eQVzz/h, for the isotope's tabulated quadrupole moment Q (Stone, IAEA, INDC(NDS)-0833, 2021).", "Spin–orbit coupling is left out, which can move the gradients at and beside Pa. In our tests it moved some heavy elements' by next to nothing, and Bi's in Bi₂Se₃ by over half.", "The gradients are those of the magnetic state, whose order, uneven filling of the orbitals or slight distortion can give a site a gradient or an asymmetry that the structure's symmetry forbids. Where it makes a site's atoms differ, the largest is given. An NQR line leaves out the hyperfine field of that order, which would split it.", "The remaining notes are on the crystal's structure and ground state.", "Few compounds of Pa have been made, so a missing competing phase is likelier than usual.", "Without a U, r²SCAN can turn an insulating oxide or halide with moments into a metal.", "r²SCAN can give a metal moments that are too large, or that the real one lacks, and can choose the wrong order."], "caution": "Some of these results are doubtful; see the notes after them.", "structure": {"origin_choice": 2, "cell": {"a": 11.411}, "sites": [["Cs", "8a", 0.125, 0.125, 0.125], ["Pa", "16d", 0.5, 0.5, 0.5], ["O", "48f", 0.4339, 0.125, 0.125]], "relaxed_in": "r²SCAN", "starting_structure": "a calculated one from the Alexandria database"}, "values": {"sites": {"Cs": {"Vzz_1e21_V_per_m2": 0.0}, "Pa": {"Vzz_1e21_V_per_m2": null}, "O": {"Vzz_1e21_V_per_m2": 1.44, "asymmetry": 0.28, "Vzz_axis": "along ⟨110⟩", "isotope": "17O", "quadrupole_coupling_size_MHz": 0.891, "highest_NQR_line_MHz": 0.263}}}, "ground_state": {"method": "r²SCAN", "program": "dft", "energy_above_hull_meV_per_atom": 123, "magnetic_order": "ferromagnetic", "kind_of_order_is_decided_in_this_method": false}, "notes_on_the_results": {"notes": ["In 10²¹ V/m², Vzz comes out as −8.11 (asymmetry 0.00) at Pa. That isn't given as a value, since the f shell may be partly filled, and this calculation can't be relied on for which of its orbitals are filled.", "At O, a coarser mesh of k-points changes the gradient by 6%.", "By Löwdin's projections, O's p orbital along the axis of Vzz holds 1.51 electrons, and the two across it 1.61 each on average. These counts move charge from anions to cations, so they compare only between sites with like neighbours, and to about 0.03 electron. In our tests an imbalance of under 0.2 electron followed the gradient poorly.", "The remaining notes are on the crystal's structure and ground state.", "The magnetic order is undecided, since the lowest states are too close to rank with confidence.", "The moments vanish in a run with spin–orbit coupling, so the magnetic order that is given may exist only without it."]}, "run_times": {"this_property": ["r²SCAN single point with electric field gradients, 2 runs (18 atoms, spin-polarised): 39 s (6×6×6 k-mesh) and 41 s (8×8×8 k-mesh) on 16 vCPUs (Intel Xeon).", "r²SCAN single point (18 atoms, 6×6×6 k-mesh, spin-polarised): 28 s on 16 vCPUs (Intel Xeon).", "Together these used 29 vCPU-minutes."]}}